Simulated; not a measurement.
{"formula": "TiP3TeO12", "space_group": "R3c", "property": "plasma frequency and Fermi velocity", "method": {"name": "r²SCAN", "program": "The DFT code and BoltzTraP2 26.3.1", "known_error": "In our tests on 28 metals, its plasma frequencies missed the measured ones by 13% in the median and were mostly too high, most of all in the magnets Fe and FeSn, at 1.7 and 2.6 times the measured."}, "notes": ["BoltzTraP2 interpolated the bands from 15457 irreducible k-points. The sums over the Fermi surface are at 300 K, without spin–orbit coupling. The plasma frequency is Drude's, unscreened. All electrons are taken to have one mean free path λ, which isn't calculated. Correlations that make electrons heavier are left out."], "structure": {"cell": {"a": 8.622, "c": 22.158}, "sites": [["Ti", "6a", 0, 0, 0.0019], ["P", "18b", 0.0025, 0.2899, 0.1091], ["Te", "6a", 0, 0, 0.2151], ["O", "18b", 0.0234, 0.1954, 0.0549], ["O", "18b", 0.0167, 0.188, 0.7712], ["O", "18b", 0.1581, 0.4458, 0.8341], ["O", "18b", 0.1707, 0.4699, 0.1193]], "relaxed_in": "r²SCAN", "starting_structure": "a calculated one from the Materials Project"}, "values": {"plasma_frequency_eV": 1.77, "rms_fermi_velocity_1e5_m_per_s": 4.19, "resistivity_times_mean_free_path_1e-16_ohm_m2": 69.3, "lowest_plasma_frequency_eV": 1.74, "highest_plasma_frequency_eV": 1.83, "resistivity_times_mean_free_path_along_best_axis_1e-16_ohm_m2": 66.2, "resistivity_times_mean_free_path_along_worst_axis_1e-16_ohm_m2": 71.0}, "ground_state": {"method": "r²SCAN", "program": "dft", "energy_above_hull_meV_per_atom": 53, "magnetic_order": "none"}, "notes_on_the_results": {"notes": ["The plasma frequency is 1.74 eV in the ab plane and 1.83 along c, with a root mean square of 1.77. On their own k-mesh, these sums have 0.096 states per eV and atom at the Fermi level.", "The resistivity times λ is 71.0 × 10⁻¹⁶ Ω m² in the ab plane and 66.2 along c, with a harmonic mean of 69.3.", "The remaining notes are on the crystal's structure and ground state.", "The ground state's Fermi level lies about 1.1 eV above a gap of about 0.7 eV, with 2 electrons between them for every 34 atoms, and about 1.1 eV below a gap of about 0.4 eV, with 2 holes between them for every 34 atoms."]}, "run_times": {"this_property": ["r²SCAN single point with band energies, 39 runs (34 atoms, 100 k-points): from 28 s (bands at 28 k-points) to 7.5 min (bands at 966 k-points) on 16 vCPUs (AMD EPYC), summing to 2.4 h.", "BoltzTraP2, band interpolation and Boltzmann transport, 6 runs (34 atoms, 2 bands): from 2 s (28 irreducible k-points) to 37 s (2,496 irreducible k-points) on 4 vCPUs, summing to 50 s.", "BoltzTraP2, band interpolation and Boltzmann transport, 2 runs (34 atoms, 2 bands): 3.7 min (7,106 irreducible k-points) and 16 min (15,457 irreducible k-points) on 32 vCPUs.", "Together these used 49 vCPU-hours."]}}